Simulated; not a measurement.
{"series": "Crystals of M(C8H23Si3)(C11H20N2) (C8H23Si3 is CC[Si-]([Si](C)(C)C)[Si](C)(C)C; C11H20N2 is CC(C)(C)n1[c-][n+](C(C)(C)C)cc1)", "what_changes": "the metal M, or the crystal's form", "about": "These values are gathered from the members' own records, and the series may have further members that aren't given here. A pair of members is compared in the methods that have both. The methods disagree on it if two put it in opposite orders, each by more than any stated margin, and it's otherwise too close to tell if one is within that margin. Signs are counted likewise. A percentage is null where the mean size is within the margin. Agreement between methods doesn't show that they're right.", "quantities": [{"quantity": "the static energy of sublimation, in kJ/mol", "methods_and_checks": ["Plane-wave PAW DFT in VASP 6.6.1, at 520 eV, without spin–orbit coupling. rev-vdW-DF2 relaxed the crystal, with its cell and in its starting symmetry unless a mode at Γ proved clearly unstable, and the free molecule. r²SCAN-D4, r²SCAN+rVV10 and, in all but the dearest crystals, PBE0-D4 are single points on those structures. The compound is taken to stay this crystal and to evaporate whole: melting, other crystal forms, the loss of a ligand and decomposition weren't calculated, so a value doesn't show that it can be sublimed. In a check against measurements, rev-vdW-DF2 met our marks for enthalpies and temperatures, but missed our mark for changes between like compounds. They're mostly halides, carbonyls, cyclopentadienyls and β-diketonates, with no amide or alkoxide. Some vibrations, single points and gases' shapes were redone after its first scores. On 69 measured crystals the enthalpy's mean error was 13% in rev-vdW-DF2, 13% in r²SCAN-D4, 19% in r²SCAN+rVV10 and 11% in PBE0-D4, with biases of +8%, +3%, +17% and +3%. Part of that is the measurements', as two of one compound differ by 13% on average, in the 39 that have several. In rev-vdW-DF2 the change between 92 like pairs was off by 14 kJ/mol (81% of its mean size), with the right sign in 40 of the 53 changes of 10 kJ/mol or more. On 29, the kelvins at which a measured pressure is reached were off by 8%, 12%, 8% and 12%, in that order of methods, and the pressures by a mean 1.0, 1.6, 1.0 and 1.7 powers of ten. For the 16 metal-organics, hypothetical packings included, log10 of the calculated pressure over the measured one averaged +1.2, +1.9, +0.1 and +2.4, and 9 M(acac)3's entropies of sublimation were 12 to 20% too high, which r²SCAN+rVV10's high enthalpies offset. Hypothetical packings were off by 24% in 25 enthalpies and 15% in 6 temperatures, in rev-vdW-DF2. The worst temperature, ZrBr4's, was off by -44%."], "members": [{"member": "Cu(C8H23Si3)(C11H20N2) in P-1, COD 7033796", "note": "Free Cu(C8H23Si3)(C11H20N2) has 1 mode under 15 cm⁻¹ in size. Unless it's only a group's turning, such a mode swings too far in the harmonic model, and each may overstate the pressure two to four times.", "rev-vdW-DF2": 153.1, "r²SCAN-D4": 134.0, "r²SCAN+rVV10": 152.0, "PBE0-D4": 132.3}, {"member": "Ag(C8H23Si3)(C11H20N2) in P-1, COD 7033789", "note": "Free Ag(C8H23Si3)(C11H20N2) has 1 mode under 15 cm⁻¹ in size. Unless it's only a group's turning, such a mode swings too far in the harmonic model, and each may overstate the pressure two to four times.", "rev-vdW-DF2": 157.2, "r²SCAN-D4": 139.4, "r²SCAN+rVV10": 157.1, "PBE0-D4": 137.2}], "agreement": {"margin": 2.0, "all methods": {"on_each_member's_sign": {"agree": 2, "disagree": 0}, "on_each_pair's_order": {"agree": 1, "disagree": 0}}, "r²SCAN-D4 against rev-vdW-DF2": {"on_each_member's_sign": {"agree": 2, "disagree": 0}, "on_each_pair's_order": {"agree": 1, "disagree": 0}, "mean_difference": -18.4, "mean_absolute_difference_as_percent_of_the_mean_size": 11.9, "mean_absolute_difference_in_changes_between_members_as_percent_of_their_mean_size": 31.7}, "r²SCAN+rVV10 against rev-vdW-DF2": {"on_each_member's_sign": {"agree": 2, "disagree": 0}, "on_each_pair's_order": {"agree": 1, "disagree": 0}, "mean_difference": -0.6, "mean_absolute_difference_as_percent_of_the_mean_size": 0.4, "mean_absolute_difference_in_changes_between_members_as_percent_of_their_mean_size": 24.4}, "PBE0-D4 against rev-vdW-DF2": {"on_each_member's_sign": {"agree": 2, "disagree": 0}, "on_each_pair's_order": {"agree": 1, "disagree": 0}, "mean_difference": -20.4, "mean_absolute_difference_as_percent_of_the_mean_size": 13.1, "mean_absolute_difference_in_changes_between_members_as_percent_of_their_mean_size": 19.5}}}, {"quantity": "the temperature at which the crystal's vapour pressure is 133 Pa, in K", "methods_and_checks": ["Plane-wave PAW DFT in VASP 6.6.1, at 520 eV, without spin–orbit coupling. rev-vdW-DF2 relaxed the crystal, with its cell and in its starting symmetry unless a mode at Γ proved clearly unstable, and the free molecule. r²SCAN-D4, r²SCAN+rVV10 and, in all but the dearest crystals, PBE0-D4 are single points on those structures. The compound is taken to stay this crystal and to evaporate whole: melting, other crystal forms, the loss of a ligand and decomposition weren't calculated, so a value doesn't show that it can be sublimed. Every method shares rev-vdW-DF2's harmonic vibrations. The crystal has no thermal expansion or disorder, which overstates the entropy of sublimation and the pressure. The gas is ideal, with one conformer and any mirror image. Above its melting point the real pressure is the liquid's, which is lower. In a check against measurements, rev-vdW-DF2 met our marks for enthalpies and temperatures, but missed our mark for changes between like compounds. They're mostly halides, carbonyls, cyclopentadienyls and β-diketonates, with no amide or alkoxide. Some vibrations, single points and gases' shapes were redone after its first scores. On 69 measured crystals the enthalpy's mean error was 13% in rev-vdW-DF2, 13% in r²SCAN-D4, 19% in r²SCAN+rVV10 and 11% in PBE0-D4, with biases of +8%, +3%, +17% and +3%. Part of that is the measurements', as two of one compound differ by 13% on average, in the 39 that have several. In rev-vdW-DF2 the change between 92 like pairs was off by 14 kJ/mol (81% of its mean size), with the right sign in 40 of the 53 changes of 10 kJ/mol or more. On 29, the kelvins at which a measured pressure is reached were off by 8%, 12%, 8% and 12%, in that order of methods, and the pressures by a mean 1.0, 1.6, 1.0 and 1.7 powers of ten. For the 16 metal-organics, hypothetical packings included, log10 of the calculated pressure over the measured one averaged +1.2, +1.9, +0.1 and +2.4, and 9 M(acac)3's entropies of sublimation were 12 to 20% too high, which r²SCAN+rVV10's high enthalpies offset. Hypothetical packings were off by 24% in 25 enthalpies and 15% in 6 temperatures, in rev-vdW-DF2. The worst temperature, ZrBr4's, was off by -44%."], "members": [{"member": "Cu(C8H23Si3)(C11H20N2) in P-1, COD 7033796", "note": "Free Cu(C8H23Si3)(C11H20N2) has 1 mode under 15 cm⁻¹ in size. Unless it's only a group's turning, such a mode swings too far in the harmonic model, and each may overstate the pressure two to four times.", "rev-vdW-DF2": 454.0, "r²SCAN-D4": 396.0, "r²SCAN+rVV10": 451.0, "PBE0-D4": 390.0}, {"member": "Ag(C8H23Si3)(C11H20N2) in P-1, COD 7033789", "note": "Free Ag(C8H23Si3)(C11H20N2) has 1 mode under 15 cm⁻¹ in size. Unless it's only a group's turning, such a mode swings too far in the harmonic model, and each may overstate the pressure two to four times.", "rev-vdW-DF2": 463.0, "r²SCAN-D4": 409.0, "r²SCAN+rVV10": 463.0, "PBE0-D4": 402.0}], "agreement": {"margin": 5.0, "all methods": {"on_each_member's_sign": {"agree": 2, "disagree": 0}, "on_each_pair's_order": {"agree": 1, "disagree": 0}}, "r²SCAN-D4 against rev-vdW-DF2": {"on_each_member's_sign": {"agree": 2, "disagree": 0}, "on_each_pair's_order": {"agree": 1, "disagree": 0}, "mean_difference": -56.0, "mean_absolute_difference_as_percent_of_the_mean_size": 12.2, "mean_absolute_difference_in_changes_between_members_as_percent_of_their_mean_size": 44.4}, "r²SCAN+rVV10 against rev-vdW-DF2": {"on_each_member's_sign": {"agree": 2, "disagree": 0}, "on_each_pair's_order": {"agree": 1, "disagree": 0}, "mean_difference": -1.5, "mean_absolute_difference_as_percent_of_the_mean_size": 0.3, "mean_absolute_difference_in_changes_between_members_as_percent_of_their_mean_size": 33.3}, "PBE0-D4 against rev-vdW-DF2": {"on_each_member's_sign": {"agree": 2, "disagree": 0}, "on_each_pair's_order": {"agree": 1, "disagree": 0}, "mean_difference": -62.5, "mean_absolute_difference_as_percent_of_the_mean_size": 13.6, "mean_absolute_difference_in_changes_between_members_as_percent_of_their_mean_size": 33.3}}}]}